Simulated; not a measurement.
{"series": "the O 1s line of O that is bonded to two Hf and one Si at an interface, from that of the amorphous HfO₂ there, by the stack", "what_changes": "the stack, and the atom's own place and strain", "about": "These values are gathered from the members' own records, and the series may have further members that aren't given here. A pair of members is compared in the methods that have both. The methods disagree on it if two put it in opposite orders, each by more than any stated margin, and it's otherwise too close to tell if one is within that margin. Signs are counted likewise. A percentage is null where the mean size is within the margin. Agreement between methods doesn't show that they're right.", "quantities": [{"quantity": "its shift, in eV", "methods_and_checks": [{"for": ["O107 in a stack of amorphous HfO₂ on amorphous SiO₂ (model 2), 0.4 Å into the amorphous SiO₂ from interface 1", "O213 in a stack of amorphous HfO₂ on amorphous SiO₂, 0.6 Å into the amorphous SiO₂ from interface 2", "O56 in a stack of amorphous HfO₂ on amorphous SiO₂ (model 2), 0.5 Å into the amorphous HfO₂ from interface 2"], "about": "XPS binding energies by ΔSCF in VASP 6.6.1, with plane waves to 420 eV and PAW potentials, in the screened hybrid HSE06, the meta-GGA r²SCAN and the GGA PBEsol, each self-consistent. A binding energy is the total energy with one core electron taken from one atom, less the ground state's, with the atoms held. The valence electrons relax about the hole. The hole is spherical and has no spin, and the other core electrons are frozen, so there are no multiplets, spin–orbit splittings, satellites or widths. The structures were relaxed beforehand in our DFT code's HSE06. The runs have the one k-point (¼, ¼, ¼). The electron leaves the cell, and the hole's periodic images are removed by this study's own solution of Komsa and Pasquarello's model, with the layers' calculated optical permittivities. That leaves a lone hole at its nearest interface, with the thick layer on each side going on for ever, and with any layer of under 8.5 Å between them as it is. No layer has free carriers. Each binding energy is calculated as a difference from the same line in a gas, and put on an absolute scale by the measured O 1s at 539.9 eV in H₂O (as given in Huang, J. Chem. Theory Comput., 20, 7990, 2024). A shift uses no measured value. The valence edge of amorphous HfO₂ is its bulk's, at the layer's middle in the clean stack, in each functional's own bands, and a crystal's includes spin–orbit coupling. Its distance from this cell's last filled level is our DFT code's, with r²SCAN's for PBEsol. A measurement from the Fermi level is higher by that level's height over the edge. Against measurements, this study's HSE06 values (r²SCAN's at metals) were off on average by 0.32 eV (28.4%) in 55 shifts of atoms at interfaces or defects (with the right sign in 50 of the 51 of 0.3 eV or more), 0.33 eV (12.1%) in 16 shifts between layers (with the right sign in 16 of the 16 of 0.3 eV or more) and 0.42 eV (42% of a typical shift of 1 eV) in 38 lines counted from another element's or from a metal's Fermi level. Our marks are 25% with nine right signs in ten for each of the first two groups, and 0.5 eV for the third. By those, the first misses. Without GeO₂'s values, whose miss led us to change Ge's PAW file, the first group was 0.29 eV (26.6%) off, and the first misses. 49 more measured values have no calculated one. A measured peak's assignment to a bonding is itself often inferred, and some were measured on another shell, as Ga's and Ge's 3d. Of the shifts in the first two groups, O's 12 were 0.50 eV (32.1%) off. As a test of the frozen core, HSE06's shifts between gas molecules were set against all-electron ΔSCF in PySCF: O 1s was, on average over 15 shifts, 0.02 eV (1%) off. Each value is one atom's, in one small model, and atoms of one bonding differ by a few tenths of an eV in a glass. The core is frozen but for the hole."}, {"for": ["O123 in a stack of HfO₂ on Si(001), 1.0 Å into the amorphous HfO₂ from interface 2"], "about": "XPS binding energies by ΔSCF in VASP 6.6.1, with plane waves to 420 eV and PAW potentials, in the screened hybrid HSE06, the meta-GGA r²SCAN and the GGA PBEsol, each self-consistent. A binding energy is the total energy with one core electron taken from one atom, less the ground state's, with the atoms held. The valence electrons relax about the hole. The hole is spherical and has no spin, and the other core electrons are frozen, so there are no multiplets, spin–orbit splittings, satellites or widths. The structures were relaxed beforehand in our DFT code's HSE06. The runs have the one k-point (¼, ¼, ¼). The electron leaves the cell, and the hole's periodic images are removed by this study's own solution of Komsa and Pasquarello's model, with the layers' calculated optical permittivities. That leaves a lone hole at its nearest interface, with the thick layer on each side going on for ever, and with any layer of under 8.5 Å between them as it is. No layer has free carriers. Each binding energy is calculated as a difference from the same line in a gas, and put on an absolute scale by the measured O 1s at 539.9 eV in H₂O (as given in Huang, J. Chem. Theory Comput., 20, 7990, 2024). A shift uses no measured value. The valence edge of Si is its bulk's, at the layer's middle in the clean stack, in each functional's own bands, and a crystal's includes spin–orbit coupling. Its distance from this cell's last filled level is our DFT code's, with r²SCAN's for PBEsol. A measurement from the Fermi level is higher by that level's height over the edge. Against measurements, this study's HSE06 values (r²SCAN's at metals) were off on average by 0.32 eV (28.4%) in 55 shifts of atoms at interfaces or defects (with the right sign in 50 of the 51 of 0.3 eV or more), 0.33 eV (12.1%) in 16 shifts between layers (with the right sign in 16 of the 16 of 0.3 eV or more) and 0.42 eV (42% of a typical shift of 1 eV) in 38 lines counted from another element's or from a metal's Fermi level. Our marks are 25% with nine right signs in ten for each of the first two groups, and 0.5 eV for the third. By those, the first misses. Without GeO₂'s values, whose miss led us to change Ge's PAW file, the first group was 0.29 eV (26.6%) off, and the first misses. 49 more measured values have no calculated one. A measured peak's assignment to a bonding is itself often inferred, and some were measured on another shell, as Ga's and Ge's 3d. Of the shifts in the first two groups, O's 12 were 0.50 eV (32.1%) off. As a test of the frozen core, HSE06's shifts between gas molecules were set against all-electron ΔSCF in PySCF: O 1s was, on average over 15 shifts, 0.02 eV (1%) off. Each value is one atom's, in one small model, and atoms of one bonding differ by a few tenths of an eV in a glass. The core is frozen but for the hole."}], "members": [{"member": "O107 in a stack of amorphous HfO₂ on amorphous SiO₂ (model 2), 0.4 Å into the amorphous SiO₂ from interface 1", "HSE06": 0.82, "r²SCAN": 0.83, "PBEsol": 0.77}, {"member": "O123 in a stack of HfO₂ on Si(001), 1.0 Å into the amorphous HfO₂ from interface 2", "HSE06": 0.78, "r²SCAN": 0.79, "PBEsol": 0.67}, {"member": "O213 in a stack of amorphous HfO₂ on amorphous SiO₂, 0.6 Å into the amorphous SiO₂ from interface 2", "HSE06": 0.8, "r²SCAN": 0.8, "PBEsol": 0.74}, {"member": "O56 in a stack of amorphous HfO₂ on amorphous SiO₂ (model 2), 0.5 Å into the amorphous HfO₂ from interface 2", "HSE06": 1.26, "r²SCAN": 1.27, "PBEsol": 1.22}], "agreement": {"margin": 0.1, "all methods": {"on_each_member's_sign": {"agree": 4, "disagree": 0}, "on_each_pair's_order": {"agree": 3, "disagree": 0, "too_close_to_tell": 3}}, "r²SCAN against HSE06": {"on_each_member's_sign": {"agree": 4, "disagree": 0}, "on_each_pair's_order": {"agree": 3, "disagree": 0, "too_close_to_tell": 3}, "mean_difference": 0.0075, "mean_absolute_difference_as_percent_of_the_mean_size": 0.8, "mean_absolute_difference_in_changes_between_members_as_percent_of_their_mean_size": 2.1}, "PBEsol against HSE06": {"on_each_member's_sign": {"agree": 4, "disagree": 0}, "on_each_pair's_order": {"agree": 3, "disagree": 0, "too_close_to_tell": 3}, "mean_difference": -0.065, "mean_absolute_difference_as_percent_of_the_mean_size": 7.1, "mean_absolute_difference_in_changes_between_members_as_percent_of_their_mean_size": 15.1}}}]}